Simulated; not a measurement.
{"title": "The residual resistivity of RhAl (CsCl type) with Rh on sites of Al, 11.8 for each 100 of all its sites, which is 24% of its Al sites", "composition, at.%": {"Rh": 61.8, "Al": 38.2}, "the perfect crystal": "RhAl (CsCl type), Pm-3m (221)", "series": ["The residual resistivity of RhAl (CsCl type) with Rh on sites of Al", "The residual resistivity of RhAl (CsCl type) with defects, about 12 for each 100 of all the crystal's sites", "The residual resistivity of aluminides with the other element on sites of Al, about 12 for each 100 of all the crystal's sites"], "method": "The Kubo–Greenwood formula, summed by our own script on the levels and velocities of plane-wave PAW DFT in VASP 6.6.1, in r²SCAN, PBEsol and LDA, all on structures that PBEsol relaxed at 400 eV on 2×2×2 k-points. Each method has one self-consistent run on each cell, on 8 other inequivalent k-points, at 400 eV, with a Gaussian smearing of 0.1 eV and the PBE PAW datasets Al and Rh. The runs have no spin, and no moments were tried. A periodic cell conducts perfectly by itself, so each one's conductivity, as a mean over directions, was summed with an added scattering rate η of 0.1 to 0.5 eV (a Lorentzian's half width), and fitted to 1/(ρ + aη) + cη. The result is the cells' mean ρ, and the extrapolation is our own. The atoms are at rest, so it leaves out phonons, as well as grain boundaries, surfaces, spin–orbit coupling and localisation beyond the cell.", "structures found by": "Three supercells of different shapes each had 106 Rh and 106 Al sites. In each, 25 random Al atoms were replaced by Rh. Each cell was shaken and relaxed on the learned potential PET-MAD, and PBEsol then relaxed its atoms and its cell. The disorder is frozen in, and wasn't annealed. We didn't calculate whether the crystal would hold so much, or would hold it in this form, so a real film may instead have other defects, clusters or a second phase.", "our tests": "We compared about 680 of our results with about 3 defects for each 100 sites, in PBEsol, with the dilute limit by another method and program, which they needn't match exactly. In hosts with ample carriers, about 530 defects with no spin gave a median of 0.99 times that limit, with four fifths between 0.78 and 1.22 times, and all between 0.3 and 2.5. Another 70 weak scatterers, whose limit is under 5 µΩ·cm, gave 0.8 to 2.3 times, and 34 that were run with spin 0.2 to 1.9. In semimetals and other hosts with few carriers, 46 gave 0.1 to 3.3 times. That leaves out the cases that we call unresolved and ten whose guests lay in another place, and no larger amount was compared. The functionals share these errors, so their spread is no bound on them.", "lab check": "This method narrowly passed its lab check on crystals. r²SCAN (or PBEsol, for three with moments) was off by a factor of 1.32 on average, where our limit for passing is 1.35, against the measured residual resistivities of 21 crystals with 2 to 26% of vacancies or solutes. It gave 0.6 to 1.3 times the measured value, but 3.5 times for one nitride whose perfect crystal is unstable. It put in the right order all ten pairs that differ only in amount, and whose measured values differ by over 20%. None had interstitials or exchanged atoms, and none was of NiAl, TiN, Ru, Mo, Rh or Ir.", "doubts": ["Some of these results are doubtful; see the notes after them."], "results": {"r²SCAN": {"the residual resistivity, in µΩ·cm": 165, "the same from each cell alone, µΩ·cm": [170, 160, 167], "the same from η of 0.2 to 0.6 eV, µΩ·cm": 168, "the same for the perfect crystal, which should give zero, µΩ·cm": 0.7, "states at the Fermi level, per eV and atom": 0.8, "the perfect crystal's states there": 0.23}, "PBEsol": {"the residual resistivity, in µΩ·cm": 159, "the same from each cell alone, µΩ·cm": [164, 154, 160], "the same from η of 0.2 to 0.6 eV, µΩ·cm": 163, "the same for the perfect crystal, which should give zero, µΩ·cm": 0.7, "states at the Fermi level, per eV and atom": 0.86, "the perfect crystal's states there": 0.25}, "LDA": {"the residual resistivity, in µΩ·cm": 158, "the same from each cell alone, µΩ·cm": [163, 153, 159], "the same from η of 0.2 to 0.6 eV, µΩ·cm": 161, "the same for the perfect crystal, which should give zero, µΩ·cm": 0.7, "states at the Fermi level, per eV and atom": 0.87, "the perfect crystal's states there": 0.25}}, "the methods' range, as % of their mean": 4, "the resistivity over the number of defects for each 100 of all the sites, µΩ·cm": {"r²SCAN": 14, "PBEsol": 13, "LDA": 13}, "the relaxed cells, in PBEsol": {"density, g/cm³": 9.17, "the perfect crystal's density, g/cm³": 8.22, "swelling over the perfect crystal with as many sites, % by volume (unsure by 0.5 points or more)": 2.0, "the largest principal strain of any cell against the perfect crystal, at equal volumes, % (unsure by up to 2 points)": 3.5, "rms move of the atoms from their sites, Å": 0.16, "shortest and typical distance from an atom of the first element to the nearest of the second, Å": {"Al–Al": [2.74, 2.92], "Al–Rh": [2.37, 2.51], "Rh–Rh": [2.5, 2.63]}}, "the first cell": {"vectors, Å": [[0.0, -11.807, 5.954], [3.031, -5.922, -11.946], [15.182, 2.96, 2.994]], "atoms, Å": [["Al", 4.59, -10.2, -7.44], ["Al", 4.51, -16.25, -4.54], ["Al", 4.47, -13.2, -4.47], ["Al", 4.54, -10.42, -1.51], ["Al", 4.56, -10.37, 1.48], ["Al", 4.49, -10.37, 4.4], ["Al", 4.61, -7.6, -4.63], ["Al", 4.56, -7.43, -1.41], ["Al", 4.56, -7.4, 1.48], ["Al", 4.51, -7.39, 4.43], ["Al", 4.42, -4.34, -7.54], ["Al", 4.58, -4.43, 1.44], ["Al", 7.67, -10.35, -7.53], ["Al", 4.72, -13.39, 1.54], ["Al", 4.57, -1.51, 1.45], ["Al", 7.47, -16.24, -4.49], ["Al", 7.48, -13.29, -4.51], ["Al", 7.51, -13.25, -1.6], ["Al", 7.51, -10.29, -4.48], ["Al", 7.58, -10.32, -1.54], ["Al", 7.6, -10.4, 1.56], ["Al", 7.59, -7.34, -7.46], ["Al", 7.64, -7.43, -1.5], ["Al", 7.59, -7.43, 1.51], ["Al", 7.6, -7.42, 4.61], ["Al", 7.6, -4.46, -7.57], ["Al", 7.61, -4.54, -1.45], ["Al", 7.61, -4.44, 1.59], ["Al", 7.62, -1.2, -1.22], ["Al", 10.6, -7.41, -7.53], ["Al", 7.59, -10.29, 7.29], ["Al", 10.61, -13.18, -1.59], ["Al", 10.69, -10.47, -4.53], ["Al", 10.61, -10.46, 1.39], ["Al", 10.7, -10.32, 4.42], ["Al", 10.56, -7.35, -4.49], ["Al", 10.62, -7.48, -1.47], ["Al", 10.65, -7.44, 1.49], ["Al", 10.72, -7.41, 4.44], ["Al", 13.76, -13.31, -4.49], ["Al", 10.63, -4.41, -7.56], ["Al", 10.45, -4.28, -4.46], ["Al", 10.66, -4.44, -1.44], ["Al", 10.6, -4.46, 1.53], ["Al", 10.49, -4.45, 4.46], ["Al", 10.68, -1.46, -1.48], ["Al", 10.61, -1.49, 1.51], ["Al", 13.53, -7.34, -7.44], ["Al", 10.75, 1.52, 1.52], ["Al", 13.68, -13.34, -1.48], ["Al", 13.68, -10.36, -1.53], ["Al", 13.69, -10.36, 1.47], ["Al", 13.67, -10.36, 4.49], ["Al", 13.67, -7.39, -4.52], ["Al", 13.56, -7.29, -1.42], ["Al", 13.67, -7.35, 1.49], ["Al", 13.7, -7.37, 4.45], ["Al", 13.68, -7.37, 7.45], ["Al", 13.61, -4.4, -7.42], ["Al", 13.59, -4.44, -4.5], ["Al", 13.61, -4.45, -1.47], ["Al", 13.64, -4.35, 1.56], ["Al", 13.72, -4.3, 4.49], ["Al", 13.66, -1.5, -4.51], ["Al", 13.64, -1.48, -1.46], ["Al", 16.72, -4.59, -7.57], ["Al", 16.69, -13.29, -1.5], ["Al", 16.76, -10.42, 1.47], ["Al", 1.43, -13.27, 1.45], ["Al", 16.72, -7.42, -1.49], ["Al", 1.5, -10.34, -1.48], ["Al", 1.48, -10.33, 1.49], ["Al", 1.5, -10.35, 4.43], ["Al", 16.78, -4.23, -4.33], ["Al", 1.55, -7.36, -1.61], ["Al", 1.56, -7.39, 1.46], ["Al", 4.58, -13.34, -7.52], ["Al", 1.61, -4.52, -1.63], ["Al", 1.53, -4.44, 1.57], ["Al", 1.52, -1.47, -1.51], ["Al", 4.56, -7.41, -10.37], ["Rh", 0.17, -5.93, 2.99], ["Rh", 0.02, -11.81, 5.91], ["Rh", 3.05, -14.78, -6.08], ["Rh", 2.98, -14.78, -3.15], ["Rh", 4.48, -13.38, -1.45], ["Rh", 3.19, -11.84, -6.16], ["Rh", 4.5, -10.26, -4.6], ["Rh", 2.96, -11.78, -2.93], ["Rh", 2.99, -11.8, 0.05], ["Rh", 2.99, -11.82, 2.94], ["Rh", 2.99, -8.85, -8.95], ["Rh", 4.46, -7.38, -7.33], ["Rh", 2.75, -9.01, -6.13], ["Rh", 3.02, -8.88, -2.91], ["Rh", 3.03, -8.88, 0.01], ["Rh", 3.03, -8.87, 2.94], ["Rh", 2.99, -5.94, -9.1], ["Rh", 3.43, -5.68, -5.71], ["Rh", 4.89, -4.17, -4.21], ["Rh", 3.27, -5.99, -3.01], ["Rh", 4.59, -4.25, -1.59], ["Rh", 3.08, -5.92, -0.01], ["Rh", 3.09, -5.91, 2.95], ["Rh", 3.0, -2.89, -5.78], ["Rh", 2.85, -2.92, -3.06], ["Rh", 4.52, -1.63, -1.51], ["Rh", 2.99, -2.98, 0.07], ["Rh", 2.95, -0.01, 0.0], ["Rh", 5.99, -14.79, -6.03], ["Rh", 6.01, -14.77, -3.09], ["Rh", 6.06, -11.83, -6.05], ["Rh", 6.04, -11.79, -3.03], ["Rh", 6.08, -11.82, 0.01], ["Rh", 6.06, -11.78, 2.99], ["Rh", 7.6, -10.3, 4.64], ["Rh", 6.12, -8.87, -8.96], ["Rh", 6.27, -8.91, -6.08], ["Rh", 7.55, -7.24, -4.51], ["Rh", 6.07, -8.87, -2.9], ["Rh", 6.07, -8.89, 0.03], ["Rh", 6.04, -8.86, 2.98], ["Rh", 5.84, -8.83, 5.95], ["Rh", 10.62, -13.3, -4.62], ["Rh", 6.04, -5.91, -8.98], ["Rh", 6.09, -5.75, -6.08], ["Rh", 7.59, -4.37, -4.4], ["Rh", 6.06, -6.05, -2.82], ["Rh", 6.1, -5.95, 0.04], ["Rh", 6.07, -5.97, 2.97], ["Rh", 10.63, -10.44, -7.39], ["Rh", 6.21, -2.99, -6.16], ["Rh", 7.75, -1.65, -4.48], ["Rh", 6.42, -2.79, -2.68], ["Rh", 6.19, -3.03, 0.06], ["Rh", 7.59, -1.35, 1.4], ["Rh", 6.06, -2.95, 2.98], ["Rh", 5.82, 0.11, 0.04], ["Rh", 9.06, -14.78, -3.11], ["Rh", 8.92, -11.84, -5.98], ["Rh", 8.98, -11.81, -3.09], ["Rh", 10.62, -10.41, -1.55], ["Rh", 8.97, -11.79, -0.12], ["Rh", 9.13, -11.78, 3.08], ["Rh", 9.14, -8.86, -5.96], ["Rh", 9.1, -8.87, -3.05], ["Rh", 9.07, -8.89, 0.03], ["Rh", 9.16, -8.88, 2.97], ["Rh", 9.35, -8.85, 5.97], ["Rh", 9.07, -5.88, -9.0], ["Rh", 9.16, -5.86, -6.06], ["Rh", 9.2, -5.92, -2.88], ["Rh", 9.13, -5.96, 0.04], ["Rh", 9.14, -6.0, 2.97], ["Rh", 9.1, -2.95, -6.25], ["Rh", 10.44, -1.49, -4.52], ["Rh", 9.13, -2.91, -2.7], ["Rh", 9.16, -3.01, 0.08], ["Rh", 9.09, -2.94, 2.98], ["Rh", 9.35, 0.07, 0.06], ["Rh", 12.18, -14.77, -3.02], ["Rh", 12.35, -11.9, -5.98], ["Rh", 13.82, -10.29, -4.46], ["Rh", 12.26, -11.88, -3.01], ["Rh", 12.25, -11.85, -0.02], ["Rh", 12.16, -11.82, 2.94], ["Rh", 12.09, -8.8, -5.94], ["Rh", 12.12, -8.82, -3.02], ["Rh", 12.17, -8.88, 0.02], ["Rh", 12.19, -8.87, 2.95], ["Rh", 12.25, -8.87, 5.95], ["Rh", 12.11, -5.85, -8.95], ["Rh", 12.07, -5.86, -5.95], ["Rh", 12.09, -5.89, -2.98], ["Rh", 12.12, -5.9, 0.04], ["Rh", 12.17, -5.9, 2.97], ["Rh", 12.22, -5.91, 5.88], ["Rh", 16.49, -10.17, -4.4], ["Rh", 12.12, -2.95, -6.01], ["Rh", 12.08, -2.96, -2.99], ["Rh", 12.11, -2.97, 0.04], ["Rh", 13.65, -1.38, 1.68], ["Rh", 12.0, -2.96, 2.99], ["Rh", 13.68, -1.49, 4.41], ["Rh", 12.17, -0.03, -0.05], ["Rh", 13.68, 1.29, 1.6], ["Rh", 11.91, 0.0, 3.08], ["Rh", 15.2, -14.8, -2.95], ["Rh", 15.17, -11.96, -2.96], ["Rh", 16.67, -10.21, -1.7], ["Rh", 15.22, -11.83, 0.0], ["Rh", 15.1, -11.81, 2.98], ["Rh", 15.01, -8.87, -6.22], ["Rh", 16.55, -7.58, -4.59], ["Rh", 14.94, -8.63, -2.79], ["Rh", 15.15, -8.84, 0.05], ["Rh", 15.16, -8.85, 2.97], ["Rh", 15.17, -8.85, 5.96], ["Rh", 15.11, -5.87, -5.97], ["Rh", 15.08, -5.86, -2.98], ["Rh", 16.78, -4.25, -1.59], ["Rh", 15.16, -5.88, 0.01], ["Rh", 15.18, -5.88, 2.98], ["Rh", 15.18, -5.89, 5.94], ["Rh", 15.18, -2.98, -5.97], ["Rh", 16.82, -1.58, -4.27], ["Rh", 14.92, -2.99, -3.0], ["Rh", 1.48, -4.63, -4.54], ["Rh", 15.03, -2.98, 0.03], ["Rh", 15.36, -2.95, 2.96], ["Rh", 15.21, -0.03, -0.02], ["Rh", 15.45, -0.04, 2.98]]}, "notes_on_the_results": {"doubts": ["A cell changed its shape by 4%, which a film's surroundings might not allow."]}, "run_times": ["relaxations with the learned potential PET-MAD, and not DFT, 4 runs (212 atoms): 36 to 53 s each on 4 vCPUs (AMD EPYC).", "PBEsol relaxation, in VASP, 4 runs (212 atoms): 643 to 6,640 s each on 32 vCPUs (AMD EPYC).", "r²SCAN single point with optical matrix elements, in VASP, 6 runs (212 atoms): 1,139 to 4,695 s each on 32 vCPUs (AMD EPYC, Intel Xeon).", "PBEsol single point with optical matrix elements, in VASP, 6 runs (212 atoms): 793 to 4,709 s each on 32 vCPUs (AMD EPYC, Intel Xeon).", "LDA single point with optical matrix elements, in VASP, 6 runs (212 atoms): 850 to 4,283 s each on 32 vCPUs (AMD EPYC, Intel Xeon)."]}